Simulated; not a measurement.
{"formula": "MgPtZn", "space_group": "P-6m2", "property": "plasma frequency and Fermi velocity", "method": {"name": "r²SCAN", "program": "The DFT code and BoltzTraP2 26.3.1", "known_error": "In our tests on 28 metals, its plasma frequencies missed the measured ones by 13% in the median and were mostly too high, most of all in the magnets Fe and FeSn, at 1.7 and 2.6 times the measured."}, "notes": ["BoltzTraP2 interpolated the bands from 324 irreducible k-points. The sums over the Fermi surface are at 300 K, without spin–orbit coupling. The plasma frequency is Drude's, unscreened. All electrons are taken to have one mean free path λ, which isn't calculated. Correlations that make electrons heavier are left out."], "values": {"plasma_frequency_eV": 7.32, "rms_fermi_velocity_1e5_m_per_s": 11.0, "resistivity_times_mean_free_path_1e-16_ohm_m2": 10.3, "lowest_plasma_frequency_eV": 5.09, "highest_plasma_frequency_eV": 8.2, "resistivity_times_mean_free_path_along_best_axis_1e-16_ohm_m2": 8.39, "resistivity_times_mean_free_path_along_worst_axis_1e-16_ohm_m2": 19.2}, "structure": {"cell": {"a": 4.347, "c": 2.894}, "sites": [["Mg", "1a", 0, 0, 0], ["Pt", "1d", "1/3", "2/3", 0.5], ["Zn", "1f", "2/3", "1/3", 0.5]], "relaxed_in": "r²SCAN", "starting_structure": "a calculated one from the Alexandria database"}, "ground_state": {"method": "r²SCAN", "program": "dft", "energy_above_hull_meV_per_atom": 55, "magnetic_order": "none"}, "notes_on_the_results": {"notes": ["The plasma frequency is 8.20 eV in the ab plane and 5.09 along c, with a root mean square of 7.32. On their own k-mesh, these sums have 0.27 states per eV and atom at the Fermi level.", "The resistivity times λ is 8.39 × 10⁻¹⁶ Ω m² in the ab plane and 19.2 along c, with a harmonic mean of 10.3.", "The remaining notes are on the crystal's structure and ground state.", "The crystal lies 55 meV per atom above another structure of this formula, one built by analogy with a form of MgCoZn, in space group Imma."]}, "run_times": {"this_property": ["r²SCAN single point with band energies, 3 runs (3 atoms, 1,134 k-points): from 10 s (bands at 324 k-points) to 17 s (bands at 320 k-points) on 4 vCPUs (Intel Xeon), summing to 39 s.", "BoltzTraP2, band interpolation and Boltzmann transport, 2 runs (3 atoms): 7 s (2 bands, 144 irreducible k-points) and 8 s (3 bands, 324 irreducible k-points) on 4 vCPUs (AMD EPYC).", "Together these used 3.6 vCPU-minutes."]}}